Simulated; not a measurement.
{"property": "binding energies and charge levels of a defect pair", "host": "4H-SiC", "formula": "SiC", "space_group": "P6_3mc", "defect": "Mg on a site of Si next to an interstitial F", "symbol": "Mg_Si–F_i", "method": "The defects' values and the gaps are calculated by DFT, and not measured. The main ones are the hybrid HSE06's, with r²SCAN's beside them where those were obtained. The program is the DFT code, a plane-wave PAW code, at 420 eV, with one mean-value k-point in each supercell. In every functional the cell is held at r²SCAN's lattice, and the host's sites and the distances between them are r²SCAN's. At each charge r²SCAN relaxed many starts in the small cell (sites, bonds made or broken, spins and random moves), and the best of those in the main cell. HSE06 then relaxed the best few at the charges that might be stable, with further starts where a carrier might settle on one atom. In the main cell the lowest states' energies add r²SCAN's change from that k-point to a 2×2×2 mesh. Charged cells have Kumagai and Oba's correction (Phys. Rev. B 89, 195205), by our own code, with the static permittivity. Band edges are the perfect crystal's in the same functional, a hybrid's from a coarse mesh plus r²SCAN's change to a fine one, and they aren't shifted to the measured gap. As a check of the size, r²SCAN's lowest structures were relaxed again in the large cell. There is no spin–orbit coupling, dispersion term or vibrational energy. Each run's spin is collinear and fixed. Open shells with no net spin were tried only on dangling bonds in a covalent crystal, or where some moments had turned over by themselves. Holes on separate anions were mostly tried only with parallel spins, so their net spin is undecided.", "known_error": "Against 60 measured levels of pairs, most of them in Si and none a deep one in an oxide, this method's HSE06 missed by 0.09 eV on average and by at most 0.42, so close levels or spins may be in the wrong order, and 14 of the 60 came out metastable or at or beyond a band's edge. Against 18 measured binding energies HSE06 missed by 0.21 eV on average and by at most 0.74, nearly always binding too strongly. Other functionals' values weren't checked against measurements. Levels in wide-gap oxides and nitrides are probably less sure, since they move with the share of exact exchange. The large cell moved about 95% of r²SCAN's levels and bindings by 0.09 eV or less, though it tends to move a layered host's further. Searching 61 defects again, with three times the random moves, found a lower state in HSE06 for 5 of them, by 0.2 to 0.5 eV, and at 7 of 183 stable charges.", "definitions": "The two parts are nearest neighbours of their kinds of site, and an interstitial lies beside its partner or on an atom beside it. A binding energy is the separate parts' energy less the pair's, so it's positive where they attract. At a fixed charge the parts share it in the cheapest way that their counted states allow, which may leave a hole (h⁺) or an electron (e⁻) to the crystal. At a given Fermi level each has its own stable charge, and electrons come and go at that level. A neutral defect is the lowest of its neutral state and its charged ones with their carriers given to the crystal, at the band's edge or self-trapped. Each charge has the lowest sites, shape and spin that were found for it, so a level may join states on unlike sites. Levels are thermodynamic. Stable charges, structures and unlabelled values are HSE06's. A level at or just beyond an edge is of a localised state, and may lie inside the real gap, above all where HSE06's is too narrow. Another functional's values are for the same charges, from its own valence band, and may lie outside its own gap. They're left out where no such state was obtained in it, or its lowest isn't counted. A state isn't counted if a carrier has over 30% of its weight spread on the far half of the atoms, so shallow, hydrogen-like levels are missing, and such a donor or acceptor shows as charged across the gap. Nor is one in which the host breaks down at an extreme charge, by joining its anions with more holes than the parts bring or by further atoms leaving their sites, though most that have a milder charge's shape do count, as do most pairs with v_O at +2. Such states weren't searched in full. A state's energy is its cell's less the perfect cell's, with its electrons exchanged at the valence band's top and no reservoir for its atoms. Its nearest atoms are in Å from its middle. An atom's moment is the spin in its share of the cell, which can be a neighbour's dangling bond's. A small v is a vacancy.", "notes_with_values_in_HSE06_unless_they_name_another_method": ["Some of these results are doubtful; see the notes after them."], "band_gap_eV": {"HSE06": 3.14, "r2SCAN": 2.6}, "binding_energies": {"at_fixed_charge": [{"reaction": "Mg_Si(0) + F_i(+1) → Mg_Si–F_i(+1)", "binding_eV": {"HSE06": 2.0, "r2SCAN": 1.99, "r2SCAN_in_the_large_cell": 2.01}}, {"reaction": "Mg_Si(-1) + F_i(+1) → Mg_Si–F_i(0)", "binding_eV": {"HSE06": 2.23, "r2SCAN": 2.21, "r2SCAN_in_the_large_cell": 2.23}}, {"reaction": "Mg_Si(-2) + F_i(+1) → Mg_Si–F_i(-1)", "binding_eV": {"HSE06": 2.29, "r2SCAN": 2.27, "r2SCAN_in_the_large_cell": 2.28}}, {"reaction": "Mg_Si(-2) + F_i(-1) → Mg_Si–F_i(-3)", "binding_eV": {"HSE06": -0.45, "r2SCAN": -0.4, "r2SCAN_in_the_large_cell": -0.37}}], "by_fermi_level_in_HSE06": [{"fermi_level": "the valence band's top", "reaction": "Mg_Si(+1) + F_i(+1) + e⁻ → Mg_Si–F_i(+1)", "binding_eV": {"HSE06": 1.68}}, {"fermi_level": "mid-gap", "reaction": "Mg_Si(-2) + F_i(-1) → Mg_Si–F_i(-1) + 2 e⁻", "binding_eV": {"HSE06": 1.03}}, {"fermi_level": "the conduction band's bottom", "reaction": "Mg_Si(-2) + F_i(-1) → Mg_Si–F_i(-3)", "binding_eV": {"HSE06": -0.45}}], "between_neutral_defects_in_HSE06": {"binding_eV": {"HSE06": 3.42}, "with_their_carriers_in_the_crystal": ["F_i(-1)"]}}, "stable_charges_in_HSE06": [1, 0, -1, -3], "charge_transition_levels": [{"transition": "(+1/0)", "above_valence_band_eV": {"HSE06": 0.46, "r2SCAN": 0.21, "r2SCAN_in_the_large_cell": 0.22}, "below_conduction_band_in_HSE06_eV": 2.68}, {"transition": "(0/-1)", "above_valence_band_eV": {"HSE06": 1.09, "r2SCAN": 0.81, "r2SCAN_in_the_large_cell": 0.8}, "below_conduction_band_in_HSE06_eV": 2.05}, {"transition": "(-1/-3)", "above_valence_band_eV": {"HSE06": 2.31, "r2SCAN": 1.84, "r2SCAN_in_the_large_cell": 1.83}, "below_conduction_band_in_HSE06_eV": 0.83}], "levels_of_metastable_charges_between": [{"transition": "(-1/-2)", "above_valence_band_eV": {"HSE06": 2.5, "r2SCAN": 1.89}, "below_conduction_band_in_HSE06_eV": 0.64}, {"transition": "(-2/-3)", "above_valence_band_eV": {"HSE06": 2.12, "r2SCAN": 1.78}, "below_conduction_band_in_HSE06_eV": 1.02}], "parts_alone": {"Mg_Si": {"stable_charges_in_HSE06": [1, 0, -1, -2], "charge_transition_levels": [{"transition": "(+1/0)", "above_valence_band_eV": {"HSE06": 0.32, "r2SCAN": 0.02, "r2SCAN_in_the_large_cell": 0.07}, "below_conduction_band_in_HSE06_eV": 2.82}, {"transition": "(0/-1)", "above_valence_band_eV": {"HSE06": 0.69, "r2SCAN": 0.43, "r2SCAN_in_the_large_cell": 0.44}, "below_conduction_band_in_HSE06_eV": 2.45}, {"transition": "(-1/-2)", "above_valence_band_eV": {"HSE06": 1.15, "r2SCAN": 0.88, "r2SCAN_in_the_large_cell": 0.84}, "below_conduction_band_in_HSE06_eV": 1.99}]}, "F_i": {"stable_charges_in_HSE06": [1, -1], "charge_transition_levels": [{"transition": "(+1/-1)", "above_valence_band_eV": {"HSE06": 0.94, "r2SCAN": 0.5, "r2SCAN_in_the_large_cell": 0.51}, "below_conduction_band_in_HSE06_eV": 2.2}]}}, "states": [{"method": "HSE06, with r²SCAN's change to the finer mesh in its energy", "charge": 3, "stable_for_fermi_levels_eV": null, "net_spin_μB": 0, "structure": "One F lies 0.85 Å from a 4-fold site of Si, with 1 C at 1.44 Å and 1 Mg at 1.76 Å. One Mg lies 0.92 Å from a 4-fold site of Si, with 1 F at 1.76 Å, 4 C at 2.10 to 2.18 Å and 3 Si at 2.55 to 2.58 Å. Those two atoms are 1.76 Å apart.", "energy_eV": {"HSE06": -2087.699}, "of_which_Kumagai_Oba_correction_eV": 1.448}, {"method": "HSE06, with r²SCAN's change to the finer mesh in its energy", "charge": 2, "stable_for_fermi_levels_eV": null, "net_spin_μB": 1, "structure": "One Mg lies 0.94 Å from a 4-fold site of Si, with 1 F at 1.76 Å, 4 C at 2.11 to 2.17 Å and 3 Si at 2.54 to 2.56 Å. One F lies 0.82 Å from a 4-fold site of Si, with 1 C at 1.44 Å and 1 Mg at 1.76 Å. Those two atoms are 1.76 Å apart. Its largest moments, in μB, are 0.59 on C, 0.58 on C and -0.55 on C. With opposed moments it may be a broken-symmetry stand-in, in which case the true spin state and the gaps to other spins may differ.", "energy_eV": {"HSE06": -2088.919}, "of_which_Kumagai_Oba_correction_eV": 0.73}, {"method": "HSE06, with r²SCAN's change to the finer mesh in its energy", "charge": 1, "stable_for_fermi_levels_eV": [0.0, 0.46], "net_spin_μB": 2, "structure": "One Mg lies 0.87 Å from a 4-fold site of Si, with 1 F at 1.78 Å, 4 C at 2.02 to 2.24 Å and 3 Si at 2.55 to 2.58 Å. One F lies 0.94 Å from a 4-fold site of Si, with 1 C at 1.44 Å and 1 Mg at 1.78 Å. Those two atoms are 1.78 Å apart. Its largest moments, in μB, are 0.57 on C, 0.54 on C, 0.19 on C and 0.10 on Mg.", "energy_eV": {"HSE06": -2089.113}, "of_which_Kumagai_Oba_correction_eV": 0.205, "nearest_atoms": ["Mg -0.02 -0.19 -0.87", "F 0.02 0.19 0.87", "C -0.01 -0.14 2.27", "C -0.02 -2.21 -0.74", "C -1.84 0.87 -0.78", "C 1.82 0.88 -0.77", "C -0.02 -0.18 -3.10", "Si -0.02 1.69 2.68", "Si -0.02 -2.08 -2.58", "Si 1.61 0.76 -2.63", "Si -1.65 0.76 -2.63"], "next_state_found": {"method": "HSE06, with r²SCAN's change to the finer mesh in its energy", "higher_by_eV": {"HSE06": 0.02}, "net_spin_μB": 0, "structure": "One Mg lies 0.87 Å from a 4-fold site of Si, with 1 F at 1.78 Å, 4 C at 2.00 to 2.24 Å and 3 Si at 2.54 to 2.59 Å. One F lies 0.95 Å from a 4-fold site of Si, with 1 C at 1.44 Å and 1 Mg at 1.78 Å. Those two atoms are 1.78 Å apart. Its largest moments, in μB, are 0.60 on C and -0.57 on C. With opposed moments it may be a broken-symmetry stand-in, in which case the true spin state and the gaps to other spins may differ."}}, {"method": "HSE06, with r²SCAN's change to the finer mesh in its energy", "charge": 0, "stable_for_fermi_levels_eV": [0.46, 1.09], "net_spin_μB": 1, "structure": "One Mg lies 0.82 Å from a 4-fold site of Si, with 1 F at 1.78 Å, 4 C at 2.02 to 2.30 Å and 3 Si at 2.56 to 2.64 Å. One F lies between the sites, with 1 C at 1.43 Å and 1 Mg at 1.78 Å. Those two atoms are 1.78 Å apart. Its largest moments, in μB, are 0.60 on C.", "energy_eV": {"HSE06": -2088.648}, "of_which_Kumagai_Oba_correction_eV": 0, "nearest_atoms": ["Mg 0.00 0.26 -0.85", "F 0.00 -0.26 0.85", "C -0.01 0.16 2.22", "C -1.78 1.21 -0.79", "C 1.77 1.22 -0.79", "C -0.01 -1.93 -0.84", "C -0.01 0.21 -3.15", "Si 1.60 -0.72 2.62", "Si -1.62 -0.72 2.61", "Si 1.64 1.14 -2.61", "Si -1.66 1.14 -2.61"], "next_state_found": {"method": "HSE06", "higher_by_eV": {"HSE06": 0.31}, "net_spin_μB": 1, "structure": "One F lies between the sites, with 1 C at 1.44 Å and 1 Mg at 1.79 Å. One Mg lies 0.83 Å from a 4-fold site of Si, with 1 F at 1.79 Å, 3 C at 1.99 to 2.18 Å and 2 Si at 2.56 to 2.62 Å. Those two atoms are 1.79 Å apart. Its largest moments, in μB, are 0.62 on C."}}, {"method": "HSE06, with r²SCAN's change to the finer mesh in its energy", "charge": -1, "stable_for_fermi_levels_eV": [1.09, 2.31], "net_spin_μB": 0, "structure": "One Mg lies 0.80 Å from a 4-fold site of Si, with 1 F at 1.78 Å, 4 C at 2.02 to 2.33 Å and 3 Si at 2.58 to 2.59 Å. One F lies between the sites, with 1 C at 1.41 Å and 1 Mg at 1.78 Å. Those two atoms are 1.78 Å apart.", "energy_eV": {"HSE06": -2087.556}, "of_which_Kumagai_Oba_correction_eV": 0.122, "nearest_atoms": ["Mg -0.16 0.09 -0.87", "F 0.16 -0.09 0.87", "C -0.14 0.08 2.24", "C -1.91 1.10 -0.82", "C -0.16 -1.97 -0.86", "C 1.63 1.12 -0.86", "Si 1.45 -0.84 2.61", "C -0.16 0.09 -3.20", "Si -1.78 1.02 -2.64", "Si 1.48 1.03 -2.65", "Si -0.16 -1.80 -2.65", "Si -0.16 1.93 2.54", "Si -1.75 -0.83 2.53"], "next_state_found": {"method": "HSE06", "higher_by_eV": {"HSE06": 0.31}, "net_spin_μB": 0, "structure": "One F lies between the sites, with 1 C at 1.41 Å and 1 Mg at 1.78 Å. One Mg lies 0.78 Å from a 4-fold site of Si, with 1 F at 1.78 Å, 3 C at 2.01 to 2.05 Å and 2 Si at 2.61 Å. Those two atoms are 1.78 Å apart."}}, {"method": "HSE06, with r²SCAN's change to the finer mesh in its energy", "charge": -2, "stable_for_fermi_levels_eV": null, "net_spin_μB": 1, "structure": "One Mg lies on a 4-fold site of Si, with 1 F at 1.84 Å and 4 C at 2.03 to 2.41 Å. One F lies between the sites, with 2 Si at 1.78 to 1.98 Å, 1 Mg at 1.84 Å and 3 C at 2.28 to 2.31 Å. Those two atoms are 1.84 Å apart. Its largest moments, in μB, are 0.65 on C.", "energy_eV": {"HSE06": -2085.056}, "of_which_Kumagai_Oba_correction_eV": 0.569}, {"method": "HSE06, with r²SCAN's change to the finer mesh in its energy", "charge": -3, "stable_for_fermi_levels_eV": [2.31, 3.14], "net_spin_μB": 0, "structure": "One Mg lies on a 4-fold site of Si, with 1 F at 1.88 Å and 4 C at 2.06 to 2.16 Å. One F lies between the sites, with 2 Si at 1.84 to 1.85 Å, 1 Mg at 1.88 Å and 6 C at 2.28 to 2.38 Å. Those two atoms are 1.88 Å apart.", "energy_eV": {"HSE06": -2082.937}, "of_which_Kumagai_Oba_correction_eV": 1.339, "nearest_atoms": ["Mg 0.00 -0.89 -0.30", "F 0.00 0.89 0.30", "Si -1.51 1.76 -0.29", "Si 1.51 1.76 -0.29", "C 0.00 -2.84 -0.99", "C -1.77 0.08 -1.04", "C 0.00 -0.91 1.85", "C 1.78 0.09 -1.04", "C 0.00 2.78 -0.98", "C -1.59 1.83 1.65", "C 1.60 1.83 1.65", "Si -1.52 0.01 2.26", "Si 1.52 0.01 2.26", "Si 0.00 2.68 2.23"], "next_state_found": {"method": "HSE06, with r²SCAN's change to the finer mesh in its energy", "higher_by_eV": {"HSE06": 0.06}, "net_spin_μB": 0, "structure": "One Mg lies on a 4-fold site of Si, with 1 F at 1.87 Å and 4 C at 2.06 to 2.21 Å. One F lies between the sites, with 1 Mg at 1.87 Å, 3 Si at 1.88 to 1.92 Å and 6 C at 2.30 to 2.38 Å. Those two atoms are 1.87 Å apart."}}], "search": {"charges_tried": [-5, -4, -3, -2, -1, 0, 1, 2, 3], "r2SCAN_relaxations_in_the_small_cell": 576, "r2SCAN_relaxations_in_the_main_cell": 64, "HSE06_relaxations": 32}, "host_crystal": {"lattice": "relaxed in r²SCAN", "primitive_cell_Å": ["3.0775 0.0000 0.0000", "-1.5388 2.6652 0.0000", "0.0000 0.0000 10.0765"], "atoms_Å": ["Si 0.0000 0.0000 10.0762", "Si 0.0000 0.0000 5.0380", "Si 0.0000 1.7768 2.5194", "Si 1.5388 0.8884 7.5577", "C 0.0000 0.0000 1.8885", "C 0.0000 0.0000 6.9268", "C 0.0000 1.7768 4.4143", "C 1.5388 0.8884 9.4526"], "static_permittivity_in_r2SCAN_xx_yy_zz": [9.7, 9.7, 10.4], "supercells": {"small": {"atoms": 96, "nearest_image_Å": 10.7}, "main": {"atoms": 160, "nearest_image_Å": 12.3, "matrix": [[0, 4, 0], [2, -1, -1], [-5, -2, 0]], "k_point": [0.188, 0.145, 0.25]}, "large": {"atoms": 320, "nearest_image_Å": 15.9}}}, "notes_on_the_results": {"notes_with_values_in_HSE06_unless_they_name_another_method": ["Mg_Si–F_i(+1) has another spin within 0.1 eV, so its spin is undecided."]}, "run_times": ["search of many r²SCAN relaxations, four at a time, in the small cell, 13 runs (96 to 97 atoms): 590 to 2,798 s each on 16 vCPUs (AMD EPYC, Intel Xeon).", "r²SCAN relaxation, in the main cell, 65 runs: 28 to 169 s each on 8 vCPUs (AMD EPYC, Intel Xeon).", "HSE06 band edges, in the primitive cell (8 atoms): 8 s on 32 vCPUs (AMD EPYC).", "r²SCAN band edges, in the primitive cell, 2 runs (8 atoms): 6 to 10 s each on 32 vCPUs (AMD EPYC).", "HSE06 relaxation, in the main cell, 33 runs: 5 to 17 s each on one H100.", "r²SCAN single point, in the main cell on 2×2×2 k-points, 36 runs: 34 to 116 s each on 16 vCPUs (AMD EPYC, Intel Xeon).", "r²SCAN single point, in the main cell, 17 runs: 24 to 62 s each on 8 vCPUs (AMD EPYC, Intel Xeon).", "r²SCAN relaxation, in the large cell: 31 s on 32 vCPUs (AMD EPYC).", "r²SCAN relaxation, in the large cell, 5 runs: 4 to 9 s each on one H100."]}